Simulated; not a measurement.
{"formula": "CuCrO2", "space_group": "R-3m", "property": "the elastic constants, and the bulk, shear and Young's moduli", "method": {"name": "small strains, starting from the crystal as relaxed in r²SCAN+rVV10", "program": "our DFT code", "run_in": "r²SCAN+rVV10", "as_run": ["Our DFT code strained the relaxed crystal, in r²SCAN+rVV10."], "by_quantity": ["bulk modulus: r²SCAN+rVV10, Hill's mean"], "in_general": "The cell is strained slightly along each independent direction, its atoms are relaxed, and the elastic constants are read from the stresses, in the ground state's own method and magnetic order. The moduli are Hill's means for a dense polycrystal at 0 K. They say how a perfect crystal gives at first, and nothing of when it yields or breaks. Our DFT code, VASP or ABINIT gives the forces and stresses, and our own scripts fit the constants to them. Outside our DFT code they also relax the atoms, and they correct VASP's stress for its cutoff."}, "notes": ["Our DFT code strained the relaxed crystal, in r²SCAN+rVV10."], "caution": "Some of these results are doubtful; see the notes after them.", "structure": {"cell": {"a": 2.943, "c": 17.121}, "sites": [["Cu", "3a", 0, 0, 0], ["Cr", "3b", 0, 0, 0.5], ["O", "6c", 0, 0, 0.1071]], "relaxed_in": "r²SCAN+rVV10", "starting_structure": "a measured one from the Crystallography Open Database"}, "values": {"bulk_modulus_in_GPa": 177, "shear_modulus_in_GPa": 59, "Young's_modulus_in_GPa": 160}, "notes_on_the_results": {"notes": ["Elastic constants in GPa (atoms relaxed under strains of about 1%, x along a and y in the plane of a and b, averaged over magnetic domains): C₁₁ = 237, C₁₂ = 85.0, C₁₃ = 145, C₃₃ = 513, C₄₄ = 31.1, C₁₄ = −4.1.", "A polycrystal, by Hill's mean: bulk modulus 177 GPa, shear modulus 59.1 GPa, Young's modulus 160 GPa, Poisson's ratio 0.35. The crystal is so anisotropic that the mean is only a rough guide, since Reuss's and Voigt's bounds put the shear modulus between 49.7 and 68.6 GPa."]}, "run_times": {"this_calculation": ["Our DFT code, r²SCAN+rVV10 relaxation in a fixed cell for the elastic constants, 9 runs (16 atoms, 120 k-points, spin-polarised): from 24 s (1 step) to 97 s (5 steps) on 16 vCPUs, summing to 8.1 min."]}}